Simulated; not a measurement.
{"formula": "YFe2Ge2", "space_group": "I4/mmm", "property": "orbital make-up of the electronic states", "method": {"name": "r²SCAN, with Löwdin's projections of the states", "program": "our DFT code", "known_error": "In our tests on 61 crystals, our DFT code and VASP agreed within 0.05 eV on a centre and 1 point on a share nine times in ten, but another choice of orbitals often changes a share by 10 to 60% of itself, and typically moves a centre by 0.1 eV, or by 0.3 for an early metal's d and 0.7 for a metal's p."}, "notes": ["Our DFT code projects the states on free atoms' orbitals, made orthogonal by Löwdin's method, and our own script averages over energy, so counts and shares are approximate.", "A shell's centre is the mean energy of the middle 80% of its filled states, over all its element's atoms, and its marks are the means around their 10% and 90% points. Its count includes its share of the bonds, so a formally empty shell has one too.", "Energies are from the Fermi level, and states are counted down to −12 eV, or −17 for Y 4d, Ge 4s and Ge 4p. A shell may have gaps between its marks, so its centre is a mean and needn't be a level. Weight in a distant band can pull a mark far out, and the centre too.", "Densities of states are of both spins, and are converged to about 5%, except beside narrow peaks and in dips. Those at the Fermi level are averaged over about 0.1 eV, so beside a steep edge they take in its tail.", "The rest of the states lies in shells that aren't named, such as most elements' outer s, or in no orbital, as between the atoms. Most metals' empty p shells aren't projected on, so their neighbours' counts and shares take in part of that weight.", "The d shell of Y is wide enough to take in part of the neighbours' states, so its weight in the filled states and at the Fermi level can be too high.", "The remaining notes are on the crystal's structure and ground state.", "r²SCAN can give a metal moments that are too large, or that the real one lacks, and can choose the wrong order."], "structure": {"cell": {"a": 3.919, "c": 10.878}, "sites": [["Y", "2a", 0, 0, 0], ["Fe", "4d", 0, 0.5, 0.25], ["Ge", "4e", 0, 0, 0.3857]], "relaxed_in": "r²SCAN", "starting_structure": "a calculated one from the Materials Project"}, "values": {"filled_shells": {"Y 4d": {"electrons_per_atom": 2.2, "centre_eV": -2.75, "lower_mark_eV": -8.5, "upper_mark_eV": -0.5}, "Fe 3d": {"electrons_per_atom": 6.7, "centre_eV": -2.76, "lower_mark_eV": -4.4, "upper_mark_eV": -0.7}, "Ge 4s": {"electrons_per_atom": 1.4, "centre_eV": -9.42, "lower_mark_eV": -11.0, "upper_mark_eV": -5.1}, "Ge 4p": {"electrons_per_atom": 3.2, "centre_eV": -3.42, "lower_mark_eV": -6.3, "upper_mark_eV": -1.1}}, "states_at_the_fermi_level_per_eV_per_atom": 0.32, "mean_states_per_eV_per_atom_in_ranges_from_the_fermi_level": {"−1.5 to 0 eV": 0.71, "−0.3 to 0 eV": 0.47, "0 to 0.3 eV": 0.27, "0 to 1.5 eV": 0.66}, "shares_at_the_fermi_level_percent": {"Fe 3d": 51, "Y 4d": 22, "Ge 4p": 19, "Ge 4s": 2, "the rest": 6}, "states_at_the_fermi_level_per_eV_per_atom_of_its_element": {"Y 4d": 0.35, "Fe 3d": 0.41, "Ge 4s": 0.015, "Ge 4p": 0.16}}, "ground_state": {"method": "r²SCAN", "program": "our DFT code", "energy_above_hull_meV_per_atom": 0, "magnetic_order": "ferromagnetic"}, "notes_on_the_results": {"notes": ["Within 1.5 eV of the Fermi level the density of states, per eV and atom and averaged over about 0.1 eV, is highest (1.33) at +1.15 eV. Within 1.5 eV of the Fermi level it is lowest (0.25) at +0.20 eV."]}, "run_times": {"this_property": ["Our DFT code, r²SCAN single point with density of states (5 atoms, 10×10×10 k-mesh, 18×18×18 k-mesh for the density of states, spin-polarised): 26 s on 16 vCPUs (AMD EPYC)."]}}